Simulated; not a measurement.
{"title": "Further dissociation, on bare α-Al₂O₃(0001): first WF₆ dissociates at its bond to F; and in this step the fragment gives F to the face", "sort": "further dissociation", "process": "Steps of this sort occur in chemical vapour and atomic layer deposition. These molecules and this surface are one of many combinations that were calculated for comparison, and need not be a working process.", "equation": "WF₅* → WF₄* + F*", "notation": "A star marks what is bound to the surface.", "surface": "bare α-Al₂O₃(0001), carrying the product of WF₆ → WF₅* + F*. Its W atom is bonded to three O of the face's own", "molecules": ["WF₆, tungsten hexafluoride"], "series": [{"series": "on several surfaces: first WF₆ dissociates at its bond to F; and in this step the fragment gives F to the face", "what_changes": "the surface", "here": "bare α-Al₂O₃(0001)"}, {"series": "on bare α-Al₂O₃(0001): WF₆ loses one F after another, the first as it arrives from the gas", "what_changes": "the number of ligands already lost", "here": 1}], "method": {"slab": "The slab was cut from the bulk crystal, with 4 Al–O₃–Al layers, of which the lowest is held. Its back is bare and relaxed. The cell has r²SCAN+rVV10's own lattice constants. For this record DFT relaxed all but the 35 held atoms of the slab's 147 (Al₅₆WO₈₄F₆), in a periodic cell of 12.58 by 12.58 Å at 120° (1.37 nm²) that is 22.5 Å high.", "dft": "Plane-wave PAW DFT in our DFT code, with a cutoff of 570 eV (around which the plane waves fade out), the Γ point alone, Gaussian smearing of 0.01 eV and a dipole correction. Structures were converged on r²SCAN+rVV10's own forces, to 0.03 eV/Å unless a doubt says otherwise, by our optimiser, in which a learned potential only chooses the next point. Each energy is then a single point with a search for lower electronic states, magnetic ones included. The values in HSE06-D3(BJ), rev-vdW-DF2, RPBE and ωB97M-V are such single points on r²SCAN+rVV10's structures, and not those methods' own minima or saddles. RPBE has no dispersion term, so can put a state that dispersion binds, as it does a large adsorbed molecule, far too high.", "search": "Paths were searched with the potential PET-MAD (PET-MAD-S 1.6, learned from r²SCAN without spin), with D3(BJ) added. From 15 choices of reacting atoms it relaxed 192 poses with the bonds half made, tried to climb from 32 of them to saddles, and drove the bonds from 20 other starts, and found 33 paths, repeats included. The choices were of these sorts: towards an Al atom bonded to one F and three O, with the W brought to an O atom bonded to three Al; towards an Al atom bonded to one F and three O; towards an Al atom bonded to three O, with the W brought to an O atom bonded to three Al; towards an Al atom bonded to three O. A second learned potential made 161 further searches for saddles. The path that is given began as the second potential's proposal. 4 of the lowest paths were then tried in DFT. The record gives one that runs downhill from the gas if there is one, and otherwise the lowest, preferring those without side reactions. Each saddle has a negative curvature in DFT, and was followed down on both sides. A lower path, or another reaction altogether, may exist.", "zero_point_terms": "They are harmonic, from the vibrations of 3 atoms at and around the reacting bonds, with all the others held. Each is for r²SCAN+rVV10's own states, and needn't suit a method whose value is between others.", "warnings": "The optimiser's points go through the program's interface for dynamics, which can warn of a trajectory's energy whenever the search jumps to an unrelated structure. A real change of electronic state at a given structure shows against its single point, and is then listed as a doubt."}, "known_errors": ["This sort of step hasn't been checked against measurements. Where 17 of our saddles' energies from the gas were set against experiments, mostly for small molecules on silicon and metals, r²SCAN+rVV10 was off by 0.38 eV on average (70% of their mean size), and too low in 16. On the same structures the error was 0.30 eV (55%) in rev-vdW-DF2, 0.28 eV (51%) in RPBE.", "In 97 random steps of this kind, searched with one potential, a second search with twice the tries found a path more than 0.1 eV lower, or one with no barrier, in 16, where barriers averaged 0.9 eV. Three slower ones hadn't ended, and neither search can find a mechanism that wasn't among its routes.", "On our structures, mostly of non-metals, VASP's single points repeated 133 of r²SCAN+rVV10's barriers to 0.008 eV on average (1% of their mean size), and 159 reaction energies to 0.012 eV (1%). A finer k-mesh moved such values by under 0.01 eV on average (under 1%), and by 0.17 eV at most.", "Energies are electronic ones, extrapolated to no smearing, with no zero-point, thermal or entropy terms and no spin–orbit coupling. They hold for this slab and coverage, and the slab's size wasn't varied for this case."], "doubts": ["Some of these results are doubtful; see the notes after them."], "reacting_bonds": {"site_and_mechanism": "towards an Al atom bonded to one F and three O", "bonds_to_break": ["W141–F144"]}, "outcome": "One saddle was found on the path.", "values": [{"quantity": "barrier", "definition": "The energy of the saddle less that of the surface before the step.", "eV": null}, {"quantity": "reverse barrier", "definition": "The energy of the saddle less that of the path's end.", "eV": null}, {"quantity": "largest rise", "definition": "Each method's own largest rise from one state to a later one, between the reactants and the products, among the states that it calculated. In r²SCAN+rVV10 it's from the surface before the step to the saddle.", "eV": null}, {"quantity": "reaction energy", "definition": "The energy of the path's end less that of the surface before the step. It's negative where the step releases energy. The product is the minimum in which this path ends, and may not be the lowest.", "eV": {"r²SCAN+rVV10": -0.38, "HSE06-D3(BJ)": -0.45, "rev-vdW-DF2": -0.45, "RPBE": -0.7, "ωB97M-V": -0.41}, "agreement": "The slab's 4 methods with dispersion agree on the sign, and span 0.07 eV, or 18% of r²SCAN+rVV10's value. RPBE, without dispersion, has the same sign as r²SCAN+rVV10.", "zero_point_term_to_add_eV": {"r²SCAN+rVV10": -0.01}}, {"quantity": "reaction energy to the lowest product found", "definition": "The same equation's energy, to the lowest product of a separate search over sites and conformers, which a learned potential proposed and DFT relaxed. No path to that product was calculated. This case's series take this value. Its route or site, before it relaxed: towards an Al atom bonded to three O. In it Al136 is bonded to F146, O123, O127 and O115; W141 is bonded to O132, F142, F145, O118, O125, F147 and F144; F146 is bonded to Al136. The surface has also rebuilt (Al139–F147 formed, and Al104–O132 and Al134–F145 parted), which the value includes.", "eV": {"r²SCAN+rVV10": -1.01, "HSE06-D3(BJ)": -1.17, "rev-vdW-DF2": -1.11, "RPBE": -1.54, "ωB97M-V": -1.08}, "agreement": "The slab's 4 methods with dispersion agree on the sign, and span 0.16 eV, or 16% of r²SCAN+rVV10's value. RPBE, without dispersion, has the same sign as r²SCAN+rVV10."}], "notes": ["No rate is given, since the barrier or the vibrations that were calculated don't support one."], "states": {"about": "All of these are r²SCAN+rVV10's, unless a key names another method. An atom's number is its place in the cell, and a bonded neighbour is any atom within about 1.3 times the sum of the covalent radii, which at a saddle can be a mere contact. Energies count from the surface before the step, with any arriving gas far away. An imaginary wavenumber is from DFT's curvature along a direction that the optimiser's model gave, so its size is a lower limit. A slab's gap and edges are those of the whole thin slab at its k-points, surface states and underside included, so they aren't the material's own. The dipole is the whole cell's, and is positive where its positive end is on top.", "in_order": [{"state": "the surface before the step", "is": "a minimum", "energy_eV": 0.0, "lengths_Å": {"W141–F144": 2.15}, "bonded_neighbours_Å": {"W141": "O132 1.84, O118 2.03, O125 2.24, F142 1.85, F147 1.86, F145 2.01, F146 2.12, F144 2.15", "F144": "Al138 1.78, W141 2.15"}, "bader_charges_e": {"W141": 3.29, "F144": -0.79}, "gap_eV": {"r²SCAN+rVV10": 1.65, "HSE06-D3(BJ)": 2.78}, "band_edges_from_the_vacuum_eV": {"r²SCAN+rVV10": {"highest_filled": -7.3, "lowest_empty": -5.65}, "HSE06-D3(BJ)": {"highest_filled": -8.13, "lowest_empty": -5.34}}, "dipole_e_Å": -0.72}, {"state": "the path's start", "is": "a minimum", "energy_eV": 0.0, "lengths_Å": {"W141–F144": 2.15}}, {"state": "the saddle", "is": "a saddle", "energy_eV": 0.09, "lengths_Å": {"W141–F144": 2.54}, "imaginary_wavenumber_per_cm": 126, "bonded_neighbours_Å": {"W141": "F142 1.83, F147 1.87, F145 2.02, F146 2.19, F144 2.54, O132 1.86, O125 2.01, O118 2.02", "F144": "Al138 1.70, W141 2.54"}, "bader_charges_e": {"W141": 3.29, "F144": -0.84}, "gap_eV": {"r²SCAN+rVV10": 1.9, "HSE06-D3(BJ)": 3.04}, "dipole_e_Å": -0.82, "other_bonds_since_the_reactants": "Al104–O125 parted"}, {"state": "the path's end", "is": "a minimum", "energy_eV": -0.38, "lengths_Å": {"W141–F144": 3.66}, "bonded_neighbours_Å": {"W141": "F142 1.82, F147 1.87, F145 2.00, F146 2.22, O132 1.83, O118 1.96, O125 1.99", "F144": "Al138 1.65"}, "bader_charges_e": {"W141": 3.29, "F144": -0.88}, "gap_eV": {"r²SCAN+rVV10": 2.22, "HSE06-D3(BJ)": 3.38}, "dipole_e_Å": -1.01, "other_bonds_since_the_reactants": "Al104–O125 parted"}]}, "structures": {"about": "Positions in Å of the reacting groups and the atoms that hold them, with the vacuum along +z. The slab is periodic in its plane, so two bonded atoms may be printed a cell apart. The minima and saddles are r²SCAN+rVV10's.", "the path's start": "Al138 9.93 -0.50 13.10; W141 11.07 2.24 14.09; F144 10.59 0.21 14.60", "the saddle": "Al138 9.94 -0.62 13.26; W141 10.97 2.21 14.04; F144 10.64 -0.20 14.76", "the path's end": "Al138 9.87 -0.74 13.41; W141 11.08 2.28 13.95; F144 9.92 -1.02 15.04"}, "notes_on_the_results": {"doubts": ["The prepared surface is metastable. In r²SCAN+rVV10 the step before also gave a product 0.31 eV lower, in which a further proton or ligand had moved."]}, "run_times": ["search for the lowest product with the learned potential PET-MAD and D3(BJ), 2 runs (147 atoms): 407 to 813 s each on 16 vCPUs (AMD EPYC).", "first guesses at the step's saddles with the learned potential PET-MAD and D3(BJ), 2 runs (147 atoms): 549 to 682 s each on 16 vCPUs (AMD EPYC).", "relaxations with a learned potential, and not DFT, 2 runs (147 atoms): 38 to 58 s each on one shared H100.", "checks of the proposed structures with the learned potential PET-MAD and D3(BJ), 3 runs (147 atoms): 24 to 135 s each on 8 vCPUs (AMD EPYC, Intel Xeon).", "r²SCAN+rVV10 relaxation in our DFT code, with the learned potential PET-MAD choosing the steps, 10 runs (140 to 147 atoms): 47 to 143 s each on 16 vCPUs (AMD EPYC, Intel Xeon).", "r²SCAN+rVV10 single point in our DFT code, with a search for lower electronic states, 13 runs (140 to 147 atoms): 67 to 244 s each on 16 vCPUs (AMD EPYC, Intel Xeon, Intel Xeon 6975P-C).", "r²SCAN+rVV10 relaxation of a molecule in our DFT code, with the learned potential PET-MAD choosing the steps (7 atoms): 19 s on 8 vCPUs (AMD EPYC).", "r²SCAN+rVV10 single point of a molecule in our DFT code, with a search for lower electronic states (7 atoms): 31 s on 8 vCPUs (AMD EPYC).", "search for the step's paths with the learned potential PET-MAD and D3(BJ) (147 atoms): 4,617 s on 16 vCPUs (AMD EPYC).", "searches for saddles and their ends with a learned potential, and not DFT, 3 runs (147 atoms): 31 to 185 s each on one shared H100.", "turning groups about their bonds, with no energies: 2 s on 4 vCPUs (Intel Xeon).", "r²SCAN+rVV10 search for saddles and their ends in our DFT code, with the learned potential PET-MAD choosing the steps (147 atoms): 2,989 s on 16 vCPUs (AMD EPYC).", "rev-vdW-DF2 single point in our DFT code, with a search for lower electronic states, 2 runs (147 atoms): 64 to 108 s each on 16 vCPUs (AMD EPYC 9755, Intel Xeon).", "RPBE single point in our DFT code, with a search for lower electronic states, 2 runs (147 atoms): 23 to 67 s each on 16 vCPUs (AMD EPYC, Intel Xeon).", "HSE06-D3(BJ) single point in our DFT code, with a search for lower electronic states, 2 runs (147 atoms): 17 s each on one H100.", "ωB97M-V single point in our DFT code, with a search for lower electronic states, 2 runs (147 atoms): 26 s each on one H100.", "rev-vdW-DF2 single points on 2 structures in our DFT code, with a search for lower electronic states (147 atoms): 79 s on 16 vCPUs (AMD EPYC).", "RPBE single points on 2 structures in our DFT code, with a search for lower electronic states (147 atoms): 201 s on 16 vCPUs (Intel Xeon).", "HSE06-D3(BJ) single points on 2 structures in our DFT code, with a search for lower electronic states (147 atoms): 33 s on one H100.", "ωB97M-V single points on 2 structures in our DFT code, with a search for lower electronic states (147 atoms): 40 s on one H100.", "r²SCAN+rVV10 force constants by finite differences in our DFT code, 3 runs (147 atoms): 142 to 282 s each on 16 vCPUs (AMD EPYC, AMD EPYC 9755, Intel Xeon)."]}